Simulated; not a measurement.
{"material": "amorphous SiO₂/largely crystalline HfO₂ with an oxide layer of 50% Be and 50% Nb, at 10.9×10¹⁴ cations/cm²", "family": "thinner and thicker dipole layers between amorphous silica and largely crystalline hafnia", "design": {"dopant": "Nb", "codopant": "Be", "share": 50, "cations": 12}, "added_cations_1e14_per_cm2": {"Be": 5.44, "Nb": 5.44}, "method": "Learned potentials made this structure. NEP89 quenched the two films, and PET-MAD relaxed them, and then, with every mass set to 25 u, melted the middle of the stack at 5000 K, held it at 3200 K for 4.5 ps, cooled it to 1400 K in 9 ps and then to 100 K, and relaxed it. r²SCAN at 500 eV (PAW, Γ point, dipole correction) then relaxed it for up to 12 steps, towards 0.12 eV/Å. Atoms tagged 0 stayed where the potentials put them, and those tagged 2 moved as one body. The undoped stacks' and crystalline oxides' values were calculated beforehand in the DFT code, with the same PAW files. A threshold shift is the vacuum step of a blank, which is the same stack with a layer of HfO₂, less this stack's. The blank's layer has as many cations as this one. What HSE06 adds to the blank is taken from a blank with eight. No cell was tested for whether bonds still join the silica to the hafnia.", "check_against_measurements": "At this dose the method failed its check. With La, Al and Y, mean shifts from the blank were 0.37 V off, where predicting no shift gives 0.29, though the three came out in the measured order. From the stack with no layer, which wasn't the check's zero, they were 0.20 V off. The measured values were interpolated or scaled from other doses, and the other elements and quantities are unchecked at this one. No measured shift was compared for Be. No measured shift was compared for Nb.", "limits": "There is no silicon channel, gate metal or fixed charge, and the layer was put at the interface by hand. The potentials have no explicit long-range electrostatics. PET-MAD's energies favour large dipoles more than r²SCAN's do, so it probably exaggerates differences between layers. The slab's free faces can set its gap. The melt's height is fixed by an assumed volume for each oxide, which the added thickness mostly repeats.", "note": "This is one small glass. Its step scatters from glass to glass by 0.6 to 1.2 V, depending on the layer, so only the mean of many is a prediction. A state's shares are as the DFT code divides it among the atoms, and another division would give other shares.", "zero_of_the_shifts": "The blank only adds HfO₂ to HfO₂, which should shift nothing, yet its vacuum step lies 0.41 ± 0.05 V from that of the stack with no layer, for an unknown cause. So the zero of these shifts is unsure by about that much, and those from the blank were mostly more negative than the measured ones. This layer's mean shift is negative from the blank and positive from the stack with no layer, so the calculation doesn't show which way it moves a threshold.", "threshold_shift_of_all_cells_V": {"mean": -0.128, "standard_error": 0.07, "cells": 126, "mean_from_the_stack_with_no_layer": 0.292}, "r2SCAN": {"vacuum_step_hafnia_less_silica_eV": -0.898, "slab_gap_eV": 3.257, "highest_filled_state_shares": {"O": 0.93, "Si": 0.0, "Hf": 0.07, "Be": 0.0, "Nb": 0.0}, "lowest_empty_state_shares": {"O": 0.32, "Si": 0.02, "Hf": 0.02, "Be": 0.0, "Nb": 0.63}, "threshold_shift_V": -0.15, "largest_force_left_eV_per_angstrom": 0.119, "dopants": {"Be": {"effective_coordination_number": 3.1, "oxygen_bond_angstrom": 1.569, "share_of_its_oxygens_on_Si": 0.41, "share_of_its_oxygens_on_Hf": 0.47}, "Nb": {"effective_coordination_number": 4.48, "oxygen_bond_angstrom": 1.904, "share_of_its_oxygens_on_Si": 0.25, "share_of_its_oxygens_on_Hf": 0.64}}, "Si_O_Si_bridges": 40, "oxygens_on_one_Si": 16, "O_O_bonds": 0}, "structure_from_the_learned_potentials": {"cell_angstrom": [10.5, 10.5, 30.0], "elements": "O O Si O O Si O O O O Si Si O Si O O Si Si Si O Si O O O Si Si O O O O Si Si O O O O Si O O O O O Si O Si Si O Si O O O O Si O O O O O O O O Si O Si Si Si O O Si O O O O O Hf O O O O O O Hf Hf Hf Hf O Hf Hf O O O O O O O Hf O Hf O O O O O O Hf O Hf Hf O O Hf O Hf O O O O O Hf Hf Hf O O Hf O O O Hf O O O Hf Hf O O Hf O O O O Hf Hf O O O Be Nb Nb Be O O Be O O O O Nb Nb O O O O O O O Nb Be Nb Be O O O O Be O O O", "tags": "100111001101111001110010100101000110100000010100001100010110011111110101211221212111122111112222212112211222112221221111111122221112212212112222111111111111111111111111111111111", "positions_angstrom": [[6.049, 5.04, 11.762], [4.109, 6.675, 7.522], [1.584, 4.051, 8.046], [9.107, 1.33, 10.356], [5.506, 2.413, 17.009], [1.437, 4.22, 11.218], [2.352, 7.379, 5.769], [8.678, 5.124, 7.663], [2.696, 9.638, 9.994], [8.756, 3.728, 9.758], [1.629, 8.667, 6.49], [8.916, 6.746, 14.097], [9.582, 9.32, 17.085], [1.315, 8.903, 9.622], [6.08, 3.718, 13.948], [1.655, 8.47, 8.116], [7.398, 9.168, 8.579], [0.908, 5.933, 15.805], [6.112, 5.263, 13.403], [5.135, 10.257, 10.175], [3.836, 0.393, 6.348], [2.869, 3.189, 7.578], [9.381, 9.924, 12.19], [0.127, 3.354, 7.882], [0.766, 7.14, 12.15], [7.943, 5.652, 6.299], [7.91, 9.407, 5.479], [0.029, 9.875, 9.698], [6.96, 10.434, 7.659], [2.294, 6.208, 14.968], [5.672, 6.67, 7.942], [6.789, 10.482, 6.038], [5.194, 10.15, 5.798], [0.943, 7.71, 10.645], [0.802, 4.585, 16.696], [5.534, 3.272, 6.704], [9.279, 10.266, 10.642], [0.074, 8.82, 6.002], [6.182, 8.06, 8.638], [6.534, 6.389, 6.611], [7.602, 4.289, 5.426], [2.514, 9.981, 6.096], [3.943, 3.288, 6.348], [3.151, 1.557, 10.385], [9.007, 8.393, 6.205], [3.471, 2.188, 11.841], [3.984, 0.674, 7.953], [2.973, 6.073, 6.516], [8.116, 2.613, 7.329], [3.692, 1.853, 5.594], [0.214, 3.174, 11.47], [1.705, 4.391, 9.641], [9.042, 3.619, 8.177], [3.614, 4.779, 5.694], [7.008, 1.477, 5.393], [5.081, 2.383, 11.77], [8.846, 6.849, 5.652], [2.746, 3.611, 11.942], [4.886, 6.084, 14.014], [8.65, 8.45, 7.803], [5.913, 5.393, 8.91], [3.742, 0.292, 9.536], [6.905, 1.338, 14.51], [9.243, 2.796, 10.966], [2.725, 1.297, 14.778], [6.293, 6.003, 10.467], [9.856, 0.723, 19.095], [7.81, 6.519, 10.498], [7.038, 2.917, 6.163], [7.898, 9.532, 10.062], [1.665, 5.462, 7.268], [3.137, 1.341, 13.195], [0.485, 5.969, 24.6], [3.949, 0.633, 15.675], [0.12, 5.91, 18.597], [8.125, 7.71, 22.591], [5.405, 0.714, 22.786], [1.64, 2.222, 20.443], [8.17, 2.458, 24.546], [6.083, 7.6, 20.001], [0.48, 2.469, 24.605], [3.296, 9.544, 17.139], [0.027, 9.201, 19.05], [7.968, 9.86, 13.684], [2.839, 7.822, 20.42], [0.478, 9.471, 24.607], [6.878, 4.209, 24.173], [8.078, 7.634, 20.445], [9.248, 9.342, 20.887], [5.299, 7.299, 10.863], [7.269, 8.285, 12.412], [3.642, 5.993, 20.914], [8.126, 4.207, 22.588], [8.17, 9.455, 24.552], [5.405, 4.214, 22.783], [1.627, 7.72, 24.178], [0.155, 0.717, 22.789], [2.97, 0.734, 20.475], [2.875, 7.726, 22.591], [4.095, 2.438, 21.0], [1.605, 9.699, 20.295], [8.125, 0.706, 22.593], [5.405, 7.718, 22.785], [9.465, 2.518, 20.927], [2.977, 4.081, 20.489], [0.153, 7.719, 22.791], [4.29, 2.465, 23.072], [6.876, 7.71, 24.176], [4.094, 9.42, 20.981], [6.294, 9.404, 15.016], [1.625, 0.719, 24.181], [8.175, 5.954, 24.546], [9.541, 2.464, 23.075], [7.6, 9.359, 18.932], [5.729, 2.463, 24.6], [2.921, 9.471, 24.551], [1.12, 5.575, 12.012], [6.989, 5.407, 19.599], [8.159, 0.773, 20.388], [7.544, 8.731, 16.918], [0.246, 2.596, 19.104], [7.666, 0.551, 16.913], [1.252, 4.596, 19.616], [5.505, 9.468, 19.359], [2.876, 4.217, 22.587], [2.926, 5.969, 24.541], [2.923, 2.472, 24.549], [9.543, 5.963, 23.074], [1.076, 7.357, 19.647], [2.182, 2.755, 17.9], [9.349, 4.17, 18.852], [9.539, 9.466, 23.078], [6.874, 0.709, 24.178], [9.234, 7.424, 18.804], [5.732, 5.963, 24.597], [4.293, 5.966, 23.069], [7.201, 2.622, 19.927], [0.155, 4.214, 22.789], [0.036, 2.082, 16.92], [3.694, 8.208, 18.603], [1.63, 4.217, 24.176], [4.288, 9.467, 23.076], [5.728, 9.462, 24.604], [2.876, 0.723, 22.594], [4.251, 4.239, 18.902], [1.296, 3.077, 16.52], [5.664, 9.032, 11.57], [6.582, 2.234, 12.845], [8.263, 7.358, 11.63], [6.296, 0.282, 20.515], [7.607, 5.851, 13.787], [2.48, 7.72, 14.424], [6.674, 7.106, 17.448], [1.485, 0.286, 15.073], [1.394, 9.938, 17.57], [10.127, 5.955, 14.787], [10.442, 0.316, 16.246], [3.9, 3.41, 17.332], [1.559, 7.961, 13.245], [6.714, 0.297, 12.303], [3.535, 8.491, 15.327], [9.203, 5.952, 20.976], [3.86, 0.37, 18.711], [5.539, 9.694, 17.28], [9.581, 7.114, 12.551], [6.072, 0.827, 16.183], [6.275, 6.544, 18.803], [8.097, 4.144, 20.362], [3.801, 5.68, 15.017], [4.058, 4.829, 16.247], [8.202, 2.903, 12.207], [8.53, 8.114, 14.87], [9.336, 0.326, 14.794], [4.831, 8.913, 14.539], [0.747, 7.009, 16.991], [4.581, 9.094, 12.989], [2.388, 2.752, 15.391]]}, "structure_after_r2SCAN": {"cell_angstrom": [10.5, 10.5, 30.0], "elements": "O O Si O O Si O O O O Si Si O Si O O Si Si Si O Si O O O Si Si O O O O Si Si O O O O Si O O O O O Si O Si Si O Si O O O O Si O O O O O O O O Si O Si Si Si O O Si O O O O O Hf O O O O O O Hf Hf Hf Hf O Hf Hf O O O O O O O Hf O Hf O O O O O O Hf O Hf Hf O O Hf O Hf O O O O O Hf Hf Hf O O Hf O O O Hf O O O Hf Hf O O Hf O O O O Hf Hf O O O Be Nb Nb Be O O Be O O O O Nb Nb O O O O O O O Nb Be Nb Be O O O O Be O O O", "tags": "100111001101111001110010100101000110100000010100001100010110011111110101211221212111122111112222212112211222112221221111111122221112212212112222111111111111111111111111111111111", "positions_angstrom": [[6.148, 4.913, 11.724], [4.109, 6.675, 7.522], [1.584, 4.051, 8.046], [9.182, 1.286, 10.323], [5.692, 2.139, 16.891], [1.551, 4.141, 11.209], [2.352, 7.379, 5.769], [8.678, 5.124, 7.663], [2.721, 9.644, 9.992], [8.771, 3.686, 9.76], [1.629, 8.667, 6.49], [9.096, 6.529, 14.06], [9.837, 8.993, 17.037], [1.357, 8.888, 9.625], [6.255, 3.575, 13.957], [1.655, 8.47, 8.116], [7.398, 9.168, 8.579], [1.101, 5.641, 15.731], [6.265, 5.105, 13.361], [5.188, 10.174, 10.155], [3.836, 0.393, 6.348], [2.869, 3.189, 7.578], [9.493, 9.835, 12.131], [0.127, 3.354, 7.882], [0.89, 7.063, 12.135], [7.943, 5.652, 6.299], [7.91, 9.407, 5.479], [0.049, 9.821, 9.64], [6.96, 10.434, 7.659], [2.458, 5.959, 14.865], [5.672, 6.67, 7.942], [6.789, 10.482, 6.038], [5.194, 10.15, 5.798], [1.036, 7.692, 10.656], [1.042, 4.265, 16.573], [5.534, 3.272, 6.704], [9.326, 10.219, 10.603], [0.074, 8.82, 6.002], [6.182, 8.06, 8.638], [6.534, 6.389, 6.611], [7.602, 4.289, 5.426], [2.514, 9.981, 6.096], [3.943, 3.288, 6.348], [3.278, 1.545, 10.363], [9.007, 8.393, 6.205], [3.605, 2.103, 11.841], [3.984, 0.674, 7.953], [2.973, 6.073, 6.516], [8.116, 2.613, 7.329], [3.692, 1.853, 5.594], [0.295, 3.128, 11.426], [1.782, 4.354, 9.634], [9.042, 3.619, 8.177], [3.614, 4.779, 5.694], [7.008, 1.477, 5.393], [5.217, 2.283, 11.818], [8.846, 6.849, 5.652], [2.836, 3.507, 11.959], [5.058, 5.937, 13.978], [8.65, 8.45, 7.803], [5.913, 5.393, 8.91], [3.807, 0.255, 9.532], [7.179, 1.162, 14.507], [9.318, 2.748, 10.942], [2.985, 1.013, 14.73], [6.364, 5.925, 10.463], [10.134, 0.362, 19.012], [7.891, 6.416, 10.475], [7.038, 2.917, 6.163], [7.915, 9.52, 10.055], [1.665, 5.462, 7.268], [3.267, 1.171, 13.129], [0.737, 5.588, 24.523], [4.237, 0.268, 15.515], [0.357, 5.557, 18.556], [8.377, 7.329, 22.514], [5.656, 0.333, 22.709], [1.904, 1.851, 20.369], [8.421, 2.077, 24.469], [6.344, 7.252, 19.936], [0.731, 2.088, 24.528], [3.564, 9.192, 17.103], [0.302, 8.834, 18.989], [8.148, 9.688, 13.66], [3.107, 7.448, 20.349], [0.73, 9.09, 24.529], [7.129, 3.828, 24.096], [8.336, 7.248, 20.378], [9.51, 8.97, 20.814], [5.397, 7.222, 10.882], [7.394, 8.168, 12.375], [3.899, 5.622, 20.845], [8.377, 3.826, 22.511], [8.421, 9.074, 24.474], [5.656, 3.833, 22.706], [1.879, 7.339, 24.1], [0.406, 0.336, 22.712], [3.236, 0.37, 20.41], [3.127, 7.344, 22.513], [4.361, 2.071, 20.914], [1.881, 9.331, 20.222], [8.377, 0.325, 22.516], [5.656, 7.336, 22.708], [9.717, 2.153, 20.846], [3.241, 3.71, 20.401], [0.404, 7.338, 22.713], [4.541, 2.084, 22.995], [7.127, 7.329, 24.099], [4.368, 9.053, 20.901], [6.481, 9.211, 14.928], [1.877, 0.338, 24.103], [8.426, 5.573, 24.469], [9.792, 2.083, 22.998], [7.862, 9.018, 18.884], [5.98, 2.082, 24.523], [3.172, 9.09, 24.474], [1.271, 5.512, 11.978], [7.277, 5.079, 19.53], [8.425, 0.387, 20.306], [7.798, 8.42, 16.865], [0.506, 2.258, 19.048], [7.906, 0.252, 16.906], [1.497, 4.246, 19.566], [5.778, 9.126, 19.295], [3.128, 3.836, 22.51], [3.177, 5.588, 24.464], [3.175, 2.091, 24.472], [9.794, 5.582, 22.997], [1.351, 6.995, 19.576], [2.459, 2.506, 17.875], [9.607, 3.816, 18.773], [9.79, 9.085, 23.0], [7.126, 0.328, 24.1], [9.498, 7.081, 18.746], [5.984, 5.582, 24.52], [4.544, 5.585, 22.992], [7.49, 2.257, 19.782], [0.406, 3.833, 22.712], [0.338, 1.772, 16.881], [3.965, 7.846, 18.53], [1.882, 3.836, 24.098], [4.54, 9.086, 22.999], [5.979, 9.081, 24.527], [3.127, 0.342, 22.517], [4.531, 3.951, 18.834], [1.575, 2.777, 16.487], [5.776, 8.961, 11.558], [6.738, 2.084, 12.875], [8.367, 7.219, 11.623], [6.546, -0.026, 20.428], [7.78, 5.676, 13.686], [2.647, 7.484, 14.375], [6.948, 6.783, 17.388], [1.726, 0.03, 15.022], [1.661, 9.591, 17.493], [10.29, 5.706, 14.739], [10.708, 0.004, 16.226], [4.137, 3.197, 17.231], [1.674, 7.837, 13.269], [6.837, 0.164, 12.306], [3.746, 8.181, 15.273], [9.486, 5.569, 20.887], [4.118, 0.019, 18.635], [5.802, 9.37, 17.22], [9.713, 6.987, 12.527], [6.327, 0.544, 16.152], [6.534, 6.202, 18.735], [8.347, 3.77, 20.282], [3.99, 5.533, 14.993], [4.266, 4.664, 16.201], [8.323, 2.81, 12.219], [8.705, 7.888, 14.838], [9.584, 0.028, 14.788], [4.977, 8.796, 14.499], [0.963, 6.682, 16.948], [4.688, 9.017, 12.966], [2.726, 2.455, 15.41]]}, "run_times": ["melt and quench of 2 cells with the learned potential PET-MAD, 64 runs (177 atoms): 2,100 to 5,420 s each on 4 vCPUs (AMD EPYC, Intel Xeon).", "r²SCAN relaxation, 127 runs (177 atoms): 115 to 738 s each on 16 vCPUs (AMD EPYC, Intel Xeon).", "HSE06 single point, 4 runs (177 atoms): 435 to 541 s each on 16 vCPUs (AMD EPYC)."]}